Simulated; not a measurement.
{"formula": "TlHoS2", "space_group": "R-3m", "property": "dielectric response", "method": {"name": "r²SCAN perturbation theory for the field, and r²SCAN+rVV10 finite displacements for the vibrations, at 0 K", "program": "our DFT code", "known_error": "In our tests against measurements, in r²SCAN, electronic permittivities of main-group and closed-shell compounds were typically 4% too high (65 crystals), and static ones from 20 to 40 were 16% off (20, mostly measured at room temperature), but no tested crystal had 4f in the core without being an oxide."}, "notes": ["The indices and the reflectance, at normal incidence, hold well below the gap and above the vibrations, and the polarisability is by Clausius and Mossotti's relation. A single permittivity is a mean over directions, and the single index and the reflectance follow from the mean electronic permittivity. The principal indices are listed lowest first, and the birefringence is their spread.", "Tensors have x along a and y in the plane of a and b, and a Born tensor is that of the atom at its site's listed position, with a row for each direction of the field.", "The listed frequencies are harmonic, at Γ and transverse, with each degenerate set given once. Stability away from Γ wasn't calculated.", "The values leave out spin–orbit coupling.", "The remaining notes are on the crystal's structure and ground state.", "Ho is calculated as trivalent, with its 4f electrons held in the core, so their moment and levels are left out. Its PAW file is pslibrary's, regenerated with an added f projector that was set by agreement with VASP.", "The gap in r²SCAN+rVV10 is typically 20 to 30% too narrow, by our tests.", "With spin–orbit coupling a gap in r²SCAN+rVV10 is usually too narrow, so it needn't be nearer the real one than the gap without.", "The ground state's values with spin–orbit coupling are our DFT code's without it, plus the changes that VASP finds in r²SCAN, since our DFT code can't add it with our PAW files that hold 4f electrons in the core."], "caution": "The crystal's structure or ground state is in some doubt; see the notes after the results.", "values": {"static_permittivity": 21.9, "electronic_permittivity": 6.69, "ionic_permittivity": 15.2, "refractive_index": 2.59, "principal_refractive_indices": [2.545, 2.545, 2.668], "birefringence": 0.123, "reflectance_below_the_gap": 0.196, "electronic_polarisability_Å3_per_formula_unit": 15.9, "static_permittivity_tensor": [[18.9, 0, 0], [0, 18.9, 0], [0, 0, 27.9]], "electronic_permittivity_tensor": [[6.48, 0, 0], [0, 6.48, 0], [0, 0, 7.12]], "born_charges_e": [{"site": "Tl", "mean": 2.16, "tensor": [[1.66, 0, 0], [0, 1.66, 0], [0, 0, 3.16]]}, {"site": "Ho", "mean": 3.75, "tensor": [[4.18, 0, 0], [0, 4.18, 0], [0, 0, 2.89]]}, {"site": "S", "mean": -2.96, "tensor": [[-2.92, 0, 0], [0, -2.92, 0], [0, 0, -3.03]]}], "infrared_active_frequencies_cm-1": [45, 74, 179, 215], "permittivity_that_each_adds": [1.86, 5.22, 6.45, 1.72], "other_optical_frequencies_cm-1": [222, 281], "highest_polar_longitudinal_frequency_cm-1": 293}, "structure": {"cell": {"a": 3.963, "c": 22.383}, "sites": [["Tl", "3a", 0, 0, 0], ["Ho", "3b", 0, 0, 0.5], ["S", "6c", 0, 0, 0.233]], "relaxed_in": "r²SCAN+rVV10", "starting_structure": "a calculated one from the Materials Project"}, "ground_state": {"method": "r²SCAN+rVV10", "program": "our DFT code", "energy_above_hull_meV_per_atom": 0, "magnetic_order_without_4f_moments": "none"}, "notes_on_the_results": {"notes": ["Of the 15.2 that the ions add to the mean permittivity, 6.45 comes from the vibration at 179 cm⁻¹ (kinetic energy 76% S and 24% Ho), 5.22 from that at 74 cm⁻¹ (51% Tl, 25% S and 24% Ho) and 1.86 from that at 45 cm⁻¹ (53% Tl and 38% Ho). The polar vibrations' mean frequency, weighted by what each adds and taken over inverse squares, is 85 cm⁻¹.", "The lowest optical vibration's kinetic energy is 53% Tl and 38% Ho, and the highest one's 100% S.", "The structure's symmetry forbids piezoelectricity.", "The remaining notes are on the crystal's structure and ground state.", "The ground state's band edges weren't searched for again with spin–orbit coupling, so its gap with that may be too wide."]}, "run_times": {"this_property": ["Our DFT code, r²SCAN+rVV10 finite-difference Γ-point phonons with their ground state (4 atoms, 196 k-points): 44 s on 16 vCPUs (AMD EPYC).", "Our DFT code, r²SCAN DFPT permittivity and Born charges with their ground state (4 atoms, 196 k-points, 256-point k-mesh for the field's response in a reduced basis, 2,160-point k-mesh for the sum of the electric susceptibility): 2.9 min on 4 vCPUs (AMD EPYC).", "Together these used 23 vCPU-minutes."]}}